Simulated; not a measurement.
{"formula": "TlPO2F2", "space_group": "Cmcm", "property": "Bader charges", "method": {"name": "r²SCAN+rVV10, with Bader's analysis of the density", "program": "our DFT code", "known_error": "In our tests on over 100 crystals, our DFT code's and VASP's mean charges of an element differed by 0.01 e in the median, and by about 0.3 e at most, in perchlorates, where our DFT code's match a calculation with all the electrons."}, "notes": ["A Bader charge is not an oxidation state: in a salt it's usually smaller, and in an alloy it also counts how the atoms share the space.", "Our own script averages the atoms' charges, and gives any maximum of the density on a bond between two like atoms of a non-metal or metalloid to those atoms.", "The values leave out spin–orbit coupling.", "The remaining notes are on the crystal's structure and ground state.", "The gap in r²SCAN+rVV10 is typically 20 to 30% too narrow, by our tests.", "With spin–orbit coupling a gap in r²SCAN+rVV10 is usually too narrow, so it needn't be nearer the real one than the gap without."], "caution": "The crystal's structure or ground state is in some doubt; see the notes after the results.", "values": {"mean_charges_e": {"Tl": 0.89, "P": 3.87, "O": -1.53, "F": -0.85}, "mean_basin_volumes_Å3": {"Tl": 30.3, "P": 2.9, "O": 18.1, "F": 13.8}}, "structure": {"cell": {"a": 6.282, "b": 7.471, "c": 8.267}, "sites": [["Tl", "4a", 0, 0, 0], ["P", "4c", 0, 0.5077, 0.25], ["O", "8g", 0.2067, 0.6028, 0.25], ["F", "8f", 0, 0.3687, 0.1072]], "relaxed_in": "r²SCAN+rVV10", "starting_structure": "a calculated one, made by putting other elements into a structure from the Materials Project or the Crystallography Open Database and relaxing it with the learned potential PET-OMat"}, "ground_state": {"method": "r²SCAN+rVV10", "program": "our DFT code", "energy_above_hull_meV_per_atom": 38, "magnetic_order": "none"}, "notes_on_the_results": {"notes": ["The remaining notes are on the crystal's structure and ground state.", "The crystal's relaxation moved far from the starting structure.", "Another structure of this formula, one from our own calculations in space group C2/c, lies 29 meV per atom below the crystal."]}, "run_times": {"this_property": ["Our DFT code, r²SCAN+rVV10 single point with Bader charges (12 atoms, 216 k-points): 20 s on 4 vCPUs (AMD EPYC)."]}}